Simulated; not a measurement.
{"material": "amorphous SiO₂/largely crystalline HfO₂ with an oxide layer of 75% Lu and 25% V", "family": "dipole layers between amorphous silica and largely crystalline hafnia", "design": {"dopant": "Lu", "codopant": "V", "share": 25}, "added_cations_1e14_per_cm2": {"Lu": 5.44, "V": 1.81}, "method": "Learned potentials made this structure. NEP89 quenched the two films, and PET-MAD relaxed them, and then, with every mass set to 25 u, melted the middle of the stack at 5000 K, held it at 3200 K for 4.5 ps, cooled it to 1400 K in 9 ps and then to 100 K, and relaxed it. r²SCAN at 500 eV (PAW, Γ point, dipole correction) then relaxed it for up to 12 steps, towards 0.12 eV/Å. Atoms tagged 0 stayed where the potentials put them, and those tagged 2 moved as one body. The undoped stacks' and crystalline oxides' values were calculated beforehand in the DFT code, with the same PAW files. A threshold shift is the vacuum step of a blank, which is the same stack with a layer of HfO₂, less this stack's.", "check_against_measurements": "This method missed its check: for six elements, differences between mean shifts were 0.32 V off, where 0.25 was allowed and predicting no change gives 0.44. That supports a large change's direction, and not its size. The other quantities are unchecked. No measured shift was compared for Lu. No measured shift was compared for V.", "limits": "There is no silicon channel, gate metal or fixed charge, and the layer was put at the interface by hand. The potentials have no explicit long-range electrostatics. PET-MAD's energies favour large dipoles more than r²SCAN's do, so it probably exaggerates differences between layers. The slab's free faces can set its gap. The melt's height is fixed by an assumed volume for each oxide, which the added thickness mostly repeats.", "note": "This is one small glass. Its step scatters from glass to glass by 0.6 to 1.2 V, depending on the layer, so only the mean of many is a prediction. A state's shares are as the DFT code divides it among the atoms, and another division would give other shares.", "zero_of_the_shifts": "The blank only adds HfO₂ to HfO₂, which should shift nothing, yet its vacuum step lies 0.26 ± 0.05 V from that of the stack with no layer, for an unknown cause. So the zero of these shifts is unsure by about that much, and those from the blank were mostly more negative than the measured ones. This layer's mean shift is negative from the blank and positive from the stack with no layer, so the calculation doesn't show which way it moves a threshold.", "threshold_shift_of_all_cells_V": {"mean": -0.107, "standard_error": 0.081, "cells": 127, "mean_from_the_stack_with_no_layer": 0.166}, "r2SCAN": {"vacuum_step_hafnia_less_silica_eV": -0.212, "slab_gap_eV": 2.5, "highest_filled_state_shares": {"O": 0.94, "Si": 0.0, "Hf": 0.04, "Lu": 0.02, "V": 0.0}, "lowest_empty_state_shares": {"O": 0.27, "Si": 0.0, "Hf": 0.04, "Lu": 0.0, "V": 0.69}, "threshold_shift_V": -0.242, "largest_force_left_eV_per_angstrom": 0.07, "dopants": {"Lu": {"effective_coordination_number": 5.27, "oxygen_bond_angstrom": 2.218, "share_of_its_oxygens_on_Si": 0.42, "share_of_its_oxygens_on_Hf": 0.62}, "V": {"effective_coordination_number": 3.79, "oxygen_bond_angstrom": 1.716, "share_of_its_oxygens_on_Si": 0.25, "share_of_its_oxygens_on_Hf": 0.38}}, "Si_O_Si_bridges": 41, "oxygens_on_one_Si": 14, "O_O_bonds": 0}, "structure_from_the_learned_potentials": {"cell_angstrom": [10.5, 10.5, 30.0], "elements": "O O Si Si Si O O O Si O O Si O O Si O Si O Si Si O O O O O Si O Si O O O O Si O Si Si O O Si O O O O Si O O O O O O Si O O Si O O O O O O Si O Si O Si Si O O O Si Si O O O O O O O Hf O O Hf O Hf O Hf Hf O Hf O Hf Hf O O Hf O O O Hf O O O O O O Hf O O Hf O O Hf O O Hf O Hf O Hf O Hf Hf Hf O Hf O Hf O O O Hf O O O O O O O O O Hf O O Hf O O O O Lu O O O Lu Lu V O Lu O O Lu O O V O O Lu", "tags": "1110001110011001101110100001111000000010001001111010111100111110101110002211112111212211122112112221222112211121111121111221221112121211221111121111111111111111111111", "positions_angstrom": [[5.3, 8.484, 10.47], [9.104, 0.277, 11.382], [5.388, 7.173, 11.394], [5.177, 0.056, 7.163], [10.236, 8.836, 7.549], [8.065, 0.122, 8.862], [1.123, 9.324, 12.398], [3.222, 9.947, 10.167], [6.341, 2.509, 13.807], [1.141, 4.42, 7.942], [4.697, 5.555, 5.982], [8.438, 0.35, 12.966], [7.395, 1.593, 13.007], [2.021, 5.082, 5.578], [1.091, 3.98, 6.376], [9.319, 5.13, 13.609], [4.391, 7.137, 14.238], [6.965, 6.523, 7.126], [8.947, 9.905, 9.994], [4.728, 4.558, 9.707], [1.533, 6.448, 9.907], [5.476, 10.496, 8.726], [8.009, 6.53, 9.549], [4.266, 1.364, 6.764], [8.49, 2.088, 7.133], [3.159, 6.142, 6.108], [2.283, 10.496, 5.792], [4.881, 9.996, 10.132], [1.856, 1.295, 13.215], [0.954, 0.909, 10.661], [4.825, 5.915, 10.604], [9.384, 10.019, 6.753], [2.674, 8.983, 6.306], [4.204, 9.258, 6.884], [2.622, 1.268, 6.776], [8.585, 3.684, 6.79], [8.774, 4.814, 7.97], [2.877, 6.382, 7.695], [2.378, 0.875, 9.938], [6.706, 0.15, 6.557], [2.934, 7.616, 5.424], [1.292, 8.655, 7.138], [9.888, 6.507, 19.099], [8.154, 0.487, 7.284], [1.854, 2.555, 6.198], [8.022, 8.769, 10.638], [3.16, 4.41, 9.418], [5.929, 1.998, 15.296], [5.403, 3.318, 10.501], [9.471, 7.399, 7.356], [4.765, 2.104, 11.365], [7.084, 4.106, 6.199], [6.879, 6.881, 11.93], [8.291, 4.625, 14.776], [5.408, 0.608, 11.192], [7.613, 1.709, 17.475], [10.009, 3.853, 5.943], [5.543, 4.683, 8.346], [4.268, 5.552, 14.372], [1.193, 6.45, 13.103], [8.163, 7.225, 10.973], [5.07, 1.99, 17.896], [10.061, 6.487, 13.159], [2.164, 1.002, 8.336], [6.12, 1.488, 16.806], [2.068, 5.464, 8.759], [7.014, 3.953, 14.02], [3.281, 1.971, 10.723], [4.969, 2.532, 12.921], [8.352, 6.4, 7.988], [6.032, 5.204, 6.872], [10.206, 9.215, 9.13], [9.407, 3.231, 22.931], [1.901, 10.092, 22.312], [2.003, 1.634, 20.817], [6.295, 9.212, 20.06], [9.042, 9.948, 17.027], [2.86, 2.702, 15.412], [3.344, 8.492, 22.761], [3.624, 7.924, 20.746], [7.738, 4.097, 20.964], [10.051, 8.343, 18.259], [9.986, 8.575, 24.576], [5.922, 3.674, 21.84], [1.932, 1.497, 24.237], [3.113, 1.455, 22.574], [4.432, 9.393, 15.999], [5.044, 5.62, 21.787], [3.045, 4.629, 15.65], [4.161, 3.274, 22.727], [8.718, 1.312, 22.726], [0.624, 10.468, 20.482], [0.88, 8.393, 20.046], [6.842, 4.648, 23.472], [5.955, 0.129, 21.593], [3.272, 0.418, 16.94], [9.798, 6.925, 22.69], [7.244, 7.638, 24.502], [5.969, 6.512, 23.551], [5.654, 7.835, 15.053], [9.912, 10.067, 22.436], [1.537, 3.447, 22.438], [2.013, 8.543, 24.391], [6.729, 1.923, 22.42], [7.368, 8.051, 17.759], [0.658, 6.818, 24.151], [1.755, 6.707, 22.452], [5.346, 3.663, 19.88], [5.758, 7.336, 20.612], [2.514, 4.928, 20.784], [1.924, 4.922, 24.46], [3.358, 1.419, 19.03], [0.547, 1.19, 18.788], [9.204, 9.679, 19.62], [7.527, 10.051, 18.571], [4.465, 1.211, 20.756], [8.752, 5.135, 22.692], [7.27, 4.775, 18.031], [0.581, 3.051, 20.25], [9.727, 7.252, 16.612], [0.919, 6.344, 20.487], [3.055, 5.068, 22.752], [0.544, 3.28, 24.132], [4.223, 4.96, 17.14], [8.414, 8.435, 23.097], [9.928, 1.315, 24.419], [2.803, 8.255, 18.833], [10.283, 4.803, 21.065], [9.533, 3.358, 18.706], [7.411, 10.228, 23.095], [3.739, 4.793, 19.154], [9.948, 5.106, 24.472], [3.163, 7.893, 14.969], [5.428, 8.283, 22.314], [7.438, 6.869, 21.928], [2.584, 10.139, 19.441], [3.974, 6.658, 23.812], [4.34, 10.416, 22.999], [5.14, 6.296, 19.096], [9.886, 1.632, 21.05], [7.417, 3.159, 19.204], [2.432, 3.212, 18.775], [2.202, 6.302, 18.844], [0.72, 10.165, 24.025], [0.905, 0.78, 15.768], [1.362, 8.567, 17.363], [4.284, 7.476, 12.597], [7.137, 1.109, 19.948], [2.011, 7.586, 11.563], [1.37, 5.487, 15.979], [9.776, 7.701, 14.174], [9.874, 0.846, 13.579], [8.152, 8.344, 15.486], [9.846, 1.601, 17.086], [0.709, 0.484, 12.423], [6.106, 10.331, 16.738], [1.05, 7.492, 15.479], [7.842, 9.619, 13.756], [9.566, 6.858, 11.65], [9.276, 5.232, 17.423], [4.308, 8.203, 17.537], [9.105, 3.674, 15.827], [2.508, 1.029, 15.421], [7.722, 5.925, 15.622], [3.511, 10.436, 14.522], [6.065, 6.375, 17.17]]}, "structure_after_r2SCAN": {"cell_angstrom": [10.5, 10.5, 30.0], "elements": "O O Si Si Si O O O Si O O Si O O Si O Si O Si Si O O O O O Si O Si O O O O Si O Si Si O O Si O O O O Si O O O O O O Si O O Si O O O O O O Si O Si O Si Si O O O Si Si O O O O O O O Hf O O Hf O Hf O Hf Hf O Hf O Hf Hf O O Hf O O O Hf O O O O O O Hf O O Hf O O Hf O O Hf O Hf O Hf O Hf Hf Hf O Hf O Hf O O O Hf O O O O O O O O O Hf O O Hf O O O O Lu O O O Lu Lu V O Lu O O Lu O O V O O Lu", "tags": "1110001110011001101110100001111000000010001001111010111100111110101110002211112111212211122112112221222112211121111121111221221112121211221111121111111111111111111111", "positions_angstrom": [[5.287, 8.422, 10.403], [9.136, 0.205, 11.38], [5.406, 7.127, 11.349], [5.177, 0.056, 7.163], [10.236, 8.836, 7.549], [8.065, 0.122, 8.862], [1.164, 9.234, 12.358], [3.221, 9.904, 10.129], [6.403, 2.393, 13.763], [1.141, 4.42, 7.942], [4.697, 5.555, 5.982], [8.466, 0.195, 12.955], [7.427, 1.431, 12.99], [2.021, 5.082, 5.578], [1.091, 3.98, 6.376], [9.405, 5.01, 13.512], [4.481, 6.965, 14.169], [6.965, 6.523, 7.126], [8.943, 9.88, 9.984], [4.718, 4.512, 9.696], [1.519, 6.447, 9.885], [5.476, 10.496, 8.726], [7.978, 6.507, 9.534], [4.266, 1.364, 6.764], [8.49, 2.088, 7.133], [3.159, 6.142, 6.108], [2.283, 10.496, 5.792], [4.876, 9.95, 10.113], [1.901, 1.173, 13.199], [0.958, 0.854, 10.664], [4.808, 5.864, 10.598], [9.384, 10.019, 6.753], [2.674, 8.983, 6.306], [4.204, 9.258, 6.884], [2.622, 1.268, 6.776], [8.585, 3.684, 6.79], [8.774, 4.814, 7.97], [2.877, 6.382, 7.695], [2.377, 0.837, 9.938], [6.706, 0.15, 6.557], [2.934, 7.616, 5.424], [1.292, 8.655, 7.138], [9.966, 6.279, 19.031], [8.154, 0.487, 7.284], [1.854, 2.555, 6.198], [8.009, 8.737, 10.598], [3.148, 4.39, 9.405], [6.006, 1.897, 15.255], [5.397, 3.257, 10.46], [9.471, 7.399, 7.356], [4.78, 2.044, 11.347], [7.084, 4.106, 6.199], [6.886, 6.836, 11.899], [8.382, 4.479, 14.677], [5.405, 0.539, 11.186], [7.709, 1.501, 17.374], [10.009, 3.853, 5.943], [5.543, 4.683, 8.346], [4.371, 5.376, 14.199], [1.249, 6.343, 12.988], [8.166, 7.196, 10.954], [5.198, 1.751, 17.856], [10.12, 6.383, 13.069], [2.164, 1.002, 8.336], [6.218, 1.278, 16.722], [2.068, 5.464, 8.759], [7.108, 3.825, 13.9], [3.289, 1.922, 10.722], [5.022, 2.458, 12.893], [8.352, 6.4, 7.988], [6.032, 5.204, 6.872], [10.206, 9.215, 9.13], [9.48, 2.974, 22.842], [1.975, 9.835, 22.224], [2.096, 1.392, 20.715], [6.369, 8.97, 19.984], [9.123, 9.713, 16.955], [3.025, 2.501, 15.293], [3.417, 8.235, 22.672], [3.693, 7.667, 20.668], [7.806, 3.824, 20.868], [10.15, 8.107, 18.188], [10.059, 8.319, 24.487], [5.993, 3.414, 21.762], [2.005, 1.24, 24.148], [3.186, 1.199, 22.486], [4.503, 9.208, 15.929], [5.128, 5.372, 21.703], [3.163, 4.434, 15.489], [4.234, 3.017, 22.638], [8.792, 1.056, 22.638], [0.71, 10.222, 20.404], [0.969, 8.149, 19.961], [6.916, 4.391, 23.383], [6.024, -0.128, 21.527], [3.387, 0.245, 16.843], [9.871, 6.669, 22.601], [7.318, 7.382, 24.413], [6.042, 6.255, 23.462], [5.745, 7.645, 14.974], [9.986, 9.81, 22.347], [1.61, 3.191, 22.349], [2.086, 8.287, 24.302], [6.802, 1.664, 22.345], [7.41, 7.831, 17.678], [0.732, 6.561, 24.062], [1.829, 6.451, 22.363], [5.406, 3.439, 19.797], [5.832, 7.085, 20.528], [2.585, 4.668, 20.685], [1.998, 4.666, 24.371], [3.446, 1.176, 18.956], [0.619, 0.91, 18.705], [9.275, 9.417, 19.55], [7.607, 9.808, 18.514], [4.556, 0.976, 20.688], [8.825, 4.879, 22.603], [7.329, 4.556, 17.948], [0.66, 2.811, 20.176], [9.806, 7.015, 16.549], [0.998, 6.099, 20.408], [3.129, 4.812, 22.663], [0.617, 3.023, 24.043], [4.284, 4.756, 17.016], [8.488, 8.178, 23.008], [10.001, 1.058, 24.33], [2.903, 8.004, 18.759], [10.364, 4.56, 20.99], [9.616, 3.118, 18.618], [7.485, 9.972, 23.006], [3.791, 4.55, 19.041], [10.022, 4.849, 24.383], [3.248, 7.666, 14.939], [5.502, 8.027, 22.225], [7.513, 6.621, 21.84], [2.691, 9.891, 19.345], [4.047, 6.402, 23.724], [4.413, 10.159, 22.91], [5.175, 6.072, 19.007], [9.993, 1.388, 20.982], [7.447, 2.926, 19.11], [2.504, 2.955, 18.672], [2.27, 6.058, 18.751], [0.793, 9.908, 23.936], [1.006, 0.617, 15.708], [1.459, 8.331, 17.289], [4.333, 7.433, 12.566], [7.233, 0.872, 19.861], [2.119, 7.545, 11.537], [1.481, 5.254, 15.836], [9.85, 7.566, 14.12], [9.901, 0.654, 13.606], [8.206, 8.159, 15.442], [9.927, 1.364, 17.017], [0.728, 0.383, 12.419], [6.207, 10.13, 16.592], [1.126, 7.263, 15.418], [7.868, 9.432, 13.685], [9.567, 6.8, 11.595], [9.338, 4.998, 17.367], [4.403, 8.021, 17.461], [9.178, 3.505, 15.708], [2.603, 0.846, 15.32], [7.793, 5.755, 15.536], [3.56, 10.21, 14.424], [6.128, 6.162, 17.085]]}, "run_times": ["melt and quench of 2 cells with the learned potential PET-MAD, 64 runs (166 atoms): 2,154 to 5,784 s each on 4 vCPUs (AMD EPYC, Intel Xeon).", "r²SCAN relaxation, 128 runs (166 atoms): 105 to 1,331 s each on 16 vCPUs (AMD EPYC, Intel Xeon).", "HSE06 single point, 4 runs (166 atoms): 448 to 877 s each on 16 vCPUs (AMD EPYC, Intel Xeon)."]}